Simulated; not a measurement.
{"formula": "Hf2FeP", "space_group": "P2_1/m", "property": "magnetocrystalline anisotropy and orbital moments", "method": {"name": "r²SCAN with spin–orbit coupling, in the projected form, by second variation, summed by tetrahedra", "program": "dft", "known_error": "On 20 ferromagnetic metals in our tests, given their measured structures and orders, it had the measured easy direction for 16 and the anisotropy constant within a factor of two for 10, but another order can reverse its sign. r²SCAN has no unique form for spins that can tilt. On 60 random magnets with small cells, in the DFT code but with smearing, older PAW data and coarser k-meshes, the spin–orbit part in its multicollinear form, which we trust less, differed from the projected form's by a median of 21%, and had the other sign for 6. In the projected form, second variation came within 10% of self-consistent runs for 56 of the 58 of those that had both."}, "notes": ["With so heavy an element, second variation can be a third off a self-consistent result.", "The anisotropy is for 0 K, and includes the dipolar energy. We haven't tested the orbital moments against measurements.", "An element's sites are numbered as they come in the structure.", "The remaining notes are on the crystal's structure and ground state.", "r²SCAN puts the magnetic metals Cr, Fe and Co too low in energy beside many of their compounds, so one that has been made can seem unstable, most of all where that element is among its competing phases.", "r²SCAN can give a metal moments that are too large, or that the real one lacks, and can choose the wrong order."], "structure": {"cell": {"a": 5.243, "b": 3.512, "c": 7.559, "beta": 108.7}, "sites": [["Hf", "2e", 0.2107, 0.25, 0.425], ["Hf", "2e", 0.7214, 0.25, 0.9316], ["Fe", "2e", 0.1291, 0.25, 0.7838], ["P", "2e", 0.6323, 0.25, 0.2874]], "relaxed_in": "r²SCAN", "starting_structure": "a calculated one from the Alexandria database"}, "values": {"anisotropy_constant_MJ_per_m3": 2.12, "anisotropy_energy_meV_per_magnetic_atom": 0.87, "easy_axis": "[1 0 −0.42]", "hard_axis": "[1 0 0.90]", "direction_is_clear_of_the_k_point_error": true, "orbital_moments_μB": {"spins along [1 0 −0.42]": {"Hf1": -0.011, "Hf2": -0.005, "Fe": 0.068}, "spins along b": {"Hf1": -0.009, "Hf2": 0.004, "Fe": 0.069}}}, "ground_state": {"method": "r²SCAN", "program": "dft", "energy_above_hull_meV_per_atom": 112, "magnetic_order": "antiferromagnetic"}, "notes_on_the_results": {"notes": ["In the calculated order, spins are parallel out to 3.51 Å, and opposed in all of the Fe–Fe pairs at 4.29 Å and in all at 4.43 Å. The real crystal's pattern can be another.", "Spin–orbit coupling is added to the collinear state by second variation. In r²SCAN the spin moments within atomic spheres are Hf1 ±0.08, Fe ±1.89 μB.", "The easiest direction is [1 0 −0.42]. Spins along b cost 0.87 meV per magnetic atom more, and along [1 0 0.90], the hardest, 1.30. The barrier between the first two is K = 2.12 MJ/m³, to within about 0.06 from the k-points and how they are summed.", "In meV per magnetic atom, the energy along b less that along [1 0 −0.42] is made of +0.88 from spin–orbit coupling in second variation with smearing, +0.00 from removing the smearing and −0.01 from the dipolar fields between the atoms (without a sample's shape). Half the change in each element's spin–orbit energy is Hf +0.64, Fe +0.21, P +0.01. That splits what two elements cause together equally between them, and would add up to the first part if second order were exact.", "Orbital moments are means over a site's atoms, projected on orthogonalised (Löwdin) atomic orbitals, in second variation, and positive where parallel to the atom's spin.", "The dipolar part is summed over the spin density of the run without spin–orbit coupling. It leaves out each atom's field on itself, taking an atom to be all the points that lie nearest to it.", "In its projected form, r²SCAN sees the spin density only along the direction that is being tested, so a tilt of the spins away from that direction has no exchange field.", "The finest k-mesh has 8,640 points. The directions' energies are summed on it by tetrahedra, which have no smearing but converge more slowly with the k-mesh. The density, the spin and orbital moments and the elements' shares have a Gaussian smearing of 0.1 eV. The PAW data and the cutoff, of 561 eV, are the defaults of the DFT code."]}, "run_times": {"this_property": ["r²SCAN single point (8 atoms, 320 k-points, spin-polarised): 66 s on 8 vCPUs (Intel Xeon).", "NumPy and SciPy, dipolar sum over the spin density: 3 s on 8 vCPUs (Intel Xeon).", "r²SCAN single point with force-theorem magnetic anisotropy, continued from the converged state, 2 runs (8 atoms, 320 k-points, spin-polarised): 6.4 min (2,560-point k-mesh for the non-self-consistent bands) and 17 min (8,640-point k-mesh for the non-self-consistent bands) on 8 vCPUs (Intel Xeon).", "Together these used 3.2 vCPU-hours."]}}